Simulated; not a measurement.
{"film": "TiSi2", "face": "C54-TiSi₂(131)", "precursor": "Ti(C6H6)2", "co_reactants": ["SiH4"], "abbreviations": {"C6H6": "benzene, C6H6"}, "about": "A calculated cycle of thermal atomic layer deposition (ALD), in growth on one face of the film itself, so it says nothing of nucleation on another material. Its values are calculated, and use a measurement only where they say so. The precursor and the process may never have been tried, and volatility wasn't calculated. * marks an adsorbed species, (g) a gas and (s) a solid. Formulas show which atoms are joined, and no multiple bonds.", "caveat": "In rev-vdW-DF2's tests of this slab with Cl, CO and an adatom, a finer k-mesh than the energies' moved an energy of adsorption by up to 0.01 eV (0.8%), a wider cell (where the site was the same) by 0.008 eV (0.5%), and more held layers by 0.01 eV (0.7%), where the percentages are of those energies' mean size. By rev-vdW-DF2's static energies this ending would take up more Si even at the film's Si-poor limit, so a lone fragment here binds to a face that would probably be partly covered. The film is taken to be this form of the crystal, though it may grow in another, or be amorphous.", "series": ["Thermal ALD on C54-TiSi₂(131) with SiH4, in which the metal's precursor changes", "Thermal ALD on C54-TiSi₂(131) from Ti(C6H6)2, in which the co-reactant changes", "Thermal ALD from Ti(C6H6)2 and SiH4, in which the film or its face changes"], "conditions": "Ti(C6H6)2 at 10 Pa for 2 s, then SiH4 at 100 Pa for 10 s, each followed by 5 s in vacuum.", "method": {"slab": "The slab was cut from the crystal at rev-vdW-DF2's lattice (a = 4.805, b = 8.267, c = 8.541 Å), and is 7.5 Å thick, with its lowest 50% of atoms held and Si and Ti outermost. In rev-vdW-DF2 its surface energy is 10% above that of the lowest face that was tried, (111), at chemical potentials midway between those of the film's equilibria with its two neighbouring solids.", "dft": "Plane-wave PAW DFT in our DFT code. Each adsorbed fragment and each step was calculated alone on a slab about 11 to 14 Å wide. Learned potentials proposed poses and paths, and rev-vdW-DF2 gave the structures and the adsorbates' harmonic vibrations. r²SCAN+rVV10, optB88-vdW and RPBE are single points on those. optB88-vdW is close kin to rev-vdW-DF2, so their agreement shows little. RPBE has no dispersion, and can leave a molecule unbound on those structures, which acts as a false barrier to its landing, so its kinetics means little for bulky precursors.", "network": "The steps were listed by rule: the loss of each ligand, the scissions of small fragments, chosen transfers of H and of ligands, and the ways to volatile products. A step outside that list may be faster. A metal complex or silane that any of our cycles doses is taken only in the pose in which it lands, even where a step makes it on the face. Some have a form that is lower by 0.2 to about 2 eV, so such a step can be far too slow. A larger ligand breaks down only by the one or two routes that a rough search with the learned potential PET-MAD found easiest, and takes H in one order. That choice matters: for one Ru precursor, adding other cycles' carbon fragments cut the growth 7 to 600 times, and the precursor's own deposition thousands of times.", "rates": "Harmonic transition-state theory, on the adsorbates' own modes less a saddle's lowest, with those under 50 cm⁻¹ raised to that, and ideal gases with their full entropy. There's no tunnelling, and equivalent paths count once. Diffusion and a molecule's landing in its adsorbed state are assumed to have no barrier. An atom joins or leaves a solid, with no barrier, as a bare adatom. On a flat face a lone one usually lies well above the solid, so the last ligand may leave more easily at a real step or island. A metal atom can also do so with one of the face's O, as at a kink, and in a further run with one halogen. Either can give etching, which may or may not be real. Where DFT's layers of a compound film's own elements, or of Al or Zn, gather into islands, atoms also pass straight between those and the solids, which can speed etching as well as growth, though a step's values are a lone adatom's. Other atoms first have to leave theirs.", "simulation": "Our own mean-field rate equations, with 15 sites a nm² and nothing fitted to measurements, ran from the clean face for up to 100 cycles. Residues can go on building up for thousands, so even a growth that isn't marked as still changing may later fall, or stop. By-products never return, one with a metal, Si or B but no C or H leaves no faster than its vapour pressure in that functional allows (where it isn't also a reactant, and the calculated solids and 100 Pa of O2 can make it up; RPBE's is often many powers of ten above the others', and can give false etching), and the face keeps its structure. In a cycle, residues stay on top and block the face, and a solid that their chemical potentials favour is only noted. The precursor was also run by itself, on the steps that all its cycles on this face share, and once more with its metal's carbides, nitrides, oxides and phosphides free to grow and one atomic layer of the film within reach. Any carbon of its own can also become graphite, with no barrier, in a third such run, and in no other. In those three its own O, and its N except on a nitride, are crowded as its other fragments are. No other solid has a surface of its own, so the model can miss the growth of an oxide that ends a real window. The cycles ended sooner only where they repeated exactly, or were very slow to integrate. Any others are marked as still changing if their deposit varied by over 5% plus 0.005 atoms a nm² in the last 30, unless they swing. A swing's mean can depend on the time steps. The metal and each calculated compound of the film's two elements can grow, with no barrier to nucleation or to mixing, though a bare metal atom reaches a compound only through its pure solid, and one atomic layer of the earlier film can react in each cycle, or in the whole of a reactant's run by itself. Many windows rest on that depth. Si or B that nothing takes up stays adsorbed, so its dose limits itself by assumption. Bare foreign adatoms that are under 1e-20 a site name no solid, unless the face also holds islands of them, or bare carbon chains.", "crowding": "A fragment's binding weakens as in DFT's layers of it, or of one with the same two or more atoms other than H, and steeply beyond the densest, which a small cell can make too sharp for a large ligand. Any other, and NH3, is raised by the layer's spreading pressure times its van der Waals footprint, and if it's volatile by at most its binding. Any attraction in DFT's layers is left out, unless single atoms gather into islands. A gas with a calculated vapour pressure counts as volatile above 1e-4 Pa, a sharp switch that can itself start or stop the growth. Only this cycle's own layers lend their curves, so another cycle on this face may crowd the same fragment differently. A molecule that may lie on top of the layer takes almost no room, so one that evaporates slowly can pile up past a layer. A metal complex's saddle is raised as its reactants are, and any other by the mean of its two sides. There are no hydrogen bonds between unlike species, so NH3 and H2O are hindered too much. In 5678 of our rev-vdW-DF2 calculations of a fragment or a saddle in a layer of another, made after this rule was chosen, the mean rise was 0.52 eV, and 0.80 eV by this rule, whose mean error was 0.50 eV (77% of the rises' mean size). 40% of those layers were of O, CO, Cl or F, and 75% on pure metals. A full layer can jam, since a step's products need their whole size in it, which can give a false lack of growth. Growth can be very sensitive to those sizes: making one residue 7% smaller cut one cycle's a hundredfold, and giving fragments that differ only in H their own sizes, in place of one, moved some onsets by over 200 K, in several functionals alike. The model also assumes that H crowds only H, that bare metal atoms crowd only each other, that a co-reactant's own O, N, halogen, Si, B, Al or Zn species crowd only each other (but for O beside a halide or oxide precursor), and that all the rest crowd each other. In DFT's layers those groups do crowd each other. The assumption stands in for a real layer's defects and for reactions on top of it, so the groups' amounts can add up to more than a real face holds. One further run has a single group. Where a layer was calculated in two cells, and its lone fragment binds more strongly in the wider one than in the narrower, that gain is left out, as is any smaller repulsion."}, "checks_against_measurements": ["This model missed our pass mark against published processes (70% of each outcome right, and temperatures within 50 K, better than guessing their median and 75% in order). So did an earlier version, whose cases guided its changes. It ran at its own doses, on flat faces, and is fitted to no case, but wasn't built blind to any. Growth counted, self-limited or not, at any temperature that the paper tried, unless one foreign solid stayed favoured. The figures are rev-vdW-DF2's. Its new cases are too few for a pass. Of 6 processes that grew the metal, it grew it in 3, but all of those are just old cases with one more dose. In 6 that grew an oxide or a nitride, it grew no metal, but nothing else either. For 7 precursors, its temperatures of decomposition were a mean 219 K from the published ones (42% of the absolute temperature; +162 K with its sign), or 120 K (23%; +40 K) if their carbon can become graphite, against 85 K for guessing their median. Many of the published ones are only upper bounds, and one is disputed. On the old cases, which are no test of the changes, it grew the metal in 19 of the 24 that did (RPBE in 4, and rev-vdW-DF2 in 2 if every adsorbate crowds every other), and wrongly in 3 of the 11 that didn't. It was off by 78 K (16%; +58 K) in 18 lowest reported temperatures of growth, against 47 K for guessing, and by 267 K (50%; +255 K) in 8 of decomposition, or 126 K (24%; +37 K) with graphite, against 86 K. Temperatures outside 50 to 650 °C count as those ends, and without graphite 9 of the 15 precursors didn't decompose below 650 °C. Most of the processes that grew the metal burn the ligands of Ru, Rh or Ir, and none confirms the model's growth from a chloride, or of a silicide or an aluminide.", "The model also missed our pass mark on published processes for Co, Cu, Ni, Pt, W and four nitrides, with no silicide or aluminide among them. They were listed beforehand, but the model was then changed after runs on closely related cycles, and a few weren't calculated. In rev-vdW-DF2 it grew the metal in 13 of 15 that did (7 if every adsorbate crowds every other, and 4 in RPBE), though two of those were only a Cu precursor's own decomposition. The count stayed at 13 until more of nitrogen's steps were added, which made it 14, but that came after these results had been seen, so the gain is no test. It grew the metal in just 2 of 12 more that had been set aside as poorer tests. It grew a conducting nitride in 2 of 10 that did, and only from 450 °C. Of 28 that gave an oxide, another nitride or nothing, it wrongly grew the conductor in 11 (4 with that crowding), and nothing in 14. With O₂ or O₃ as the only co-reactant, all 12 processes of Co, Cu, Ni and W really gave oxides, but it gave the metal in 7. It was off by a mean 122 K (23% of the absolute temperature; +89 K with its sign) in 11 lowest reported temperatures of growth, most of all on the nitrides, against 79 K for guessing their median. In 11 temperatures of decomposition, many only bounds and none on Cu or Ni, it was off by 264 K (51%; +264 K), or 135 K (26%; +84 K) with graphite, against 66 K. Those figures count as 650 °C the 2 that didn't grow below that, and the 7 that didn't decompose (1 with graphite).", "Against the tabulated enthalpies of 26 whole reactions of 12 precursors (halides, carbonyls and RuO₄), for each molecule of precursor, the mean absolute error was 1.57 eV (47% of the mean size) in rev-vdW-DF2, 1.59 (47%) in r²SCAN+rVV10, 1.94 (57%) in optB88-vdW and 1.76 (52%) in RPBE. Every one was too far uphill in every method, so the methods' spread doesn't show this error. VASP repeated three of them in all but RPBE, and was a further 0.05 to 0.36 eV uphill (2% to 13% of the error). In rev-vdW-DF2, 93 differences between them of over 0.3 eV (5.1 on average) were 15% off, and 95% had the right sign. So rev-vdW-DF2 missed our pass mark (0.5 eV and 15%). For 3 that burn two precursors' ligands, the mean absolute error was 5.53 eV (8.9% of the mean size) in rev-vdW-DF2, 4.46 (7.1%) in r²SCAN+rVV10, 5.67 (9.1%) in optB88-vdW and 4.88 (7.8%) in RPBE. So rev-vdW-DF2 missed our pass mark (the same).", "Against 15 barriers of small molecules on Ru, Rh, Ir and NiAl, derived from measurements (three are those of functionals that match molecular beams, one of them RPBE), the mean absolute error was 0.41 eV (46% of the mean size) in rev-vdW-DF2, 0.50 (55%) in r²SCAN+rVV10, 0.35 (39%) in optB88-vdW and 0.16 (18%) in RPBE. On average rev-vdW-DF2 put the 7 from the gas 0.56 eV (77%) too low, the 5 splittings on the surface 0.29 eV (31%) too low and the 3 recombinations 0.28 eV (22%) too high. In rev-vdW-DF2, 29 differences between them of over 0.2 eV (0.87 on average) were 58% off, and 86% had the right sign. So rev-vdW-DF2 missed our pass mark (0.2 eV and 25%, with differences under 50% off and 85% right in sign). RPBE met it. Trends between faces are barely tested. No measured case had a halogen, a precursor or a large ligand, or was on Mo or a silicide.", "Against 9 binding energies of H, O and small molecules on Ru, Rh and Ir, derived from measurements, the mean absolute error was 0.33 eV (29% of the mean size) in rev-vdW-DF2, 0.49 (43%) in r²SCAN+rVV10, 0.33 (29%) in optB88-vdW and 0.29 (25%) in RPBE. In rev-vdW-DF2, all of them were too strong. RPBE's error is mostly that of NH₃ and two alkanes, which it binds too weakly or not at all. In rev-vdW-DF2, 7 differences between them of over 0.2 eV (0.61 on average) were 25% off, and 100% had the right sign. So rev-vdW-DF2 missed our pass mark (0.2 eV and 25%, with differences under 50% off and 85% right in sign). Trends between faces are barely tested. No measured case had a halogen, a precursor or a large ligand, or was on Mo or a compound."], "this_network": {"fragments": 51, "steps": {"with a saddle": 62, "with an estimated top": 1}, "layers": 11}, "how_steps_are_given": "Each functional's list is the reaction energy and the barrier (electronic, in eV), and log10 of the rate constant per second at 200, 300 and 400 °C. All are for the bare face, and count from reactants that lie apart, so crowding changes them. A rate is the constant times each reactant's coverage, and a landing's is for one site at its dose's pressure. The bonds and the prefactor are rev-vdW-DF2's, and the prefactor goes with the electronic barrier at 300 °C. The lists of fastest steps rank only scissions, chosen transfers and desorption, and not additions or most other reverse steps, which may be faster.", "cycle": {"simulation": "rev-vdW-DF2's at 400 °C", "outcome": "no growth of TiSi2, with solid SiC favoured", "route": "A closed route for one unit of film, which doesn't run at any useful rate. It's pieced together from the commonest steps in any of that simulation's cycles, with a preference for taking up a co-reactant and for ordinary by-products.", "net": {"reaction": "Ti(C6H6)2(g) + 2 SiH4(g) → TiSi2(s) + 2 C6H6(g) + 4 H2(g)", "electronic energy, and free energy at 200, 300 and 400 °C with each gas at 1 bar, in eV": {"rev-vdW-DF2": [-1.96, -3.64, -3.96, -4.3], "r²SCAN+rVV10": [-1.81, -3.48, -3.81, -4.15], "optB88-vdW": [-1.65, -3.32, -3.65, -3.99], "RPBE": [-2.01, -3.69, -4.01, -4.35]}, "agreement": "The functionals agree on the sign at 300 °C, where they differ by up to 0.36 eV, or 9% of its mean size.", "by_other_methods": {"about": "Enthalpy at 298 K, partly from measurement. The gases and the solid's free atoms are in each method, in Gaussians, with rev-vdW-DF2's vibrations. The atoms condense by their elements' measured enthalpies of sublimation (CRC Handbook, 2000), and a compound forms from its elements in rev-vdW-DF2. It has no spin–orbit coupling, whose lowering of a heavy atom would put deposition further downhill. No rate or simulation uses it. Against the tabulated enthalpies of 12 reductions of gaseous halides and oxides by H₂, the mean absolute error was 0.46 eV (20% of the mean size) in ωB97M-V, 0.55 (23%) in ωB97M(2) and 0.35 (15%) in CCSD(T). So ωB97M-V missed our pass mark (0.5 eV and 15%). On the 26 reactions by which the slabs' methods were checked, the mean absolute error was 0.72 eV (21% of the mean size) in ωB97M-V, 0.85 (25%) in ωB97M(2) and 0.32 (9.4%) in CCSD(T). On the 3 that burn ligands, the mean absolute error was 1.68 eV (2.7% of the mean size) in ωB97M-V, 1.68 (2.7%) in ωB97M(2) and 0.32 (2.1%) in CCSD(T) (on the 1 that gave a value). No scored case had Rh or Ir.", "enthalpy_at_25_°C_eV": {"CCSD(T)": -2.06, "ωB97M-V": -2.81, "ωB97M(2)": -2.08}}}, "doses": [{"dose": "Ti(C6H6)2", "sum": "Ti(C6H6)2(g) + 2 Si* → TiSi2(s) + 2 C6H6(g)", "steps": [{"step": "Ti(C6H6)2(g) → Ti(C6H6)2*", "rev-vdW-DF2": [-1.41, 0.0, 3.8, 3.7, 3.7], "r²SCAN+rVV10": [-1.49, 0.0, 3.8, 3.7, 3.7], "optB88-vdW": [-1.49, 0.0, 3.8, 3.7, 3.7], "RPBE": [-0.2, 0.0, 1.4, 1.3, 1.2]}, {"step": "Ti(C6H6)2* → Ti(C6H6)* + C6H6*", "times": "2", "rev-vdW-DF2": [-2.03, 0.56, 6.2, 7.1, 7.8], "r²SCAN+rVV10": [-2.06, 0.59, 5.9, 6.9, 7.6], "optB88-vdW": [-1.97, 0.55, 6.3, 7.2, 7.9], "RPBE": [-1.34, 1.08, 0.6, 2.6, 3.9], "bonds_at_the_saddle": "Ti–C 2.32 Å", "log10_prefactor": 12.0}, {"step": "Ti(C6H6)* → Ti(cyclo[CCHCHCHCHCH])* + H*", "rev-vdW-DF2": [0.29, 0.98, 3.7, 5.3, 6.5], "r²SCAN+rVV10": [0.31, 0.98, 3.7, 5.3, 6.4], "optB88-vdW": [0.42, 1.0, 3.5, 5.1, 6.3], "RPBE": [0.64, 1.06, 2.8, 4.6, 5.8], "bonds_at_the_saddle": "C–H 1.75 Å", "log10_prefactor": 13.9}, {"step": "Ti(cyclo[CCHCHCHCHCH])* → Ti* + cyclo[CCHCHCHCHCH]*", "rev-vdW-DF2": [0.74, 1.7, -4.6, -1.5, 0.7], "r²SCAN+rVV10": [0.84, 1.79, -5.6, -2.3, 0.1], "optB88-vdW": [0.66, 1.59, -3.4, -0.5, 1.6], "RPBE": [0.83, 1.79, -5.6, -2.3, 0.0], "bonds_at_the_saddle": "Ti–C 2.29 Å", "log10_prefactor": 13.5}, {"step": "Ti(C6H6)* + cyclo[CCHCHCHCHCH]* → Ti(cyclo[CCHCHCHCHCH])(C6H6)*", "rev-vdW-DF2": [0.38, 1.14, 2.0, 4.1, 5.6], "r²SCAN+rVV10": [0.36, 1.19, 1.4, 3.7, 5.2], "optB88-vdW": [0.24, 1.04, 3.1, 5.0, 6.4], "RPBE": [0.13, 0.82, 5.4, 6.9, 8.0], "bonds_at_the_saddle": "Ti–C 3.13 Å", "log10_prefactor": 14.1}, {"step": "Ti(cyclo[CCHCHCHCHCH])(C6H6)* + H* → Ti(C6H6)2*", "rev-vdW-DF2": [1.54, 2.09, -9.9, -6.1, -3.4], "r²SCAN+rVV10": [1.58, 2.18, -10.9, -6.9, -4.1], "optB88-vdW": [1.58, 2.17, -10.7, -6.8, -4.0], "RPBE": [0.92, 2.03, -9.3, -5.6, -3.0], "bonds_at_the_saddle": "C–H 1.69 Å", "log10_prefactor": 12.3}, {"step": "C6H6* → C6H6(g)", "times": "2", "rev-vdW-DF2": [1.46, 1.46, 2.0, 4.5, 6.3], "r²SCAN+rVV10": [1.47, 1.47, 1.9, 4.4, 6.2], "optB88-vdW": [1.42, 1.42, 2.4, 4.9, 6.6], "RPBE": [0.1, 0.1, 13.0, 13.1, 13.1], "log10_prefactor": 17.4}, {"step": "Ti* → Ti(s)", "reaction_energy_eV": {"rev-vdW-DF2": -0.28, "r²SCAN+rVV10": -0.21, "optB88-vdW": -0.27, "RPBE": -0.27}}, {"step": "1/2 Ti(s) + Si* → 1/2 TiSi2(s)", "times": "2", "reaction_energy_eV": {"rev-vdW-DF2": -0.21, "r²SCAN+rVV10": -0.22, "optB88-vdW": -0.13, "RPBE": -0.18}}]}, {"dose": "SiH4", "sum": "2 SiH4(g) → 4 H2(g) + 2 Si*", "steps": [{"step": "SiH4(g) → SiH4*", "times": "2", "rev-vdW-DF2": [-1.11, 0.0, 5.2, 5.1, 5.1], "r²SCAN+rVV10": [-1.18, 0.0, 5.2, 5.1, 5.1], "optB88-vdW": [-1.02, 0.0, 5.2, 5.1, 5.1], "RPBE": [-0.44, 0.0, 5.2, 5.1, 5.1]}, {"step": "SiH4* → SiH3* + H*", "times": "2", "rev-vdW-DF2": [-0.57, 0.07, 12.8, 12.9, 13.0], "r²SCAN+rVV10": [-0.65, 0.09, 12.7, 12.8, 12.9], "optB88-vdW": [-0.52, 0.09, 12.6, 12.7, 12.8], "RPBE": [-0.57, 0.06, 12.9, 13.0, 13.0], "bonds_at_the_saddle": "Si–H 2.00 Å", "log10_prefactor": 13.5}, {"step": "SiH3* → SiH2* + H*", "times": "2", "rev-vdW-DF2": [-0.07, 0.37, 9.9, 10.6, 11.0], "r²SCAN+rVV10": [-0.07, 0.4, 9.7, 10.3, 10.8], "optB88-vdW": [-0.06, 0.36, 10.0, 10.7, 11.1], "RPBE": [-0.03, 0.41, 9.5, 10.2, 10.7], "bonds_at_the_saddle": "Si–H 2.75 Å", "log10_prefactor": 13.8}, {"step": "SiH2* → SiH* + H*", "times": "2", "rev-vdW-DF2": [0.02, 0.31, 10.5, 11.0, 11.4], "r²SCAN+rVV10": [0.13, 0.35, 10.1, 10.7, 11.1], "optB88-vdW": [0.03, 0.34, 10.2, 10.7, 11.2], "RPBE": [0.09, 0.32, 10.4, 10.9, 11.3], "bonds_at_the_saddle": "Si–H 2.15 Å", "log10_prefactor": 13.7}, {"step": "SiH* → Si* + H*", "times": "2", "rev-vdW-DF2": [-0.06, 0.19, 11.5, 11.9, 12.1], "r²SCAN+rVV10": [-0.04, 0.22, 11.2, 11.6, 11.8], "optB88-vdW": [-0.04, 0.22, 11.2, 11.6, 11.8], "RPBE": [-0.04, 0.19, 11.6, 11.9, 12.1], "bonds_at_the_saddle": "Si–H 1.98 Å", "log10_prefactor": 13.5}, {"step": "2 H* → H2*", "times": "4", "rev-vdW-DF2": [0.09, 0.53, 7.7, 8.7, 9.4], "r²SCAN+rVV10": [0.08, 0.51, 8.0, 8.9, 9.5], "optB88-vdW": [0.07, 0.58, 7.2, 8.2, 9.0], "RPBE": [0.02, 0.5, 8.0, 8.9, 9.6], "bonds_at_the_saddle": "H–H 1.12 Å", "log10_prefactor": 13.3}, {"step": "H2* → H2(g)", "times": "4", "rev-vdW-DF2": [0.39, 0.39, 10.4, 10.9, 11.3], "r²SCAN+rVV10": [0.43, 0.43, 9.9, 10.5, 11.0], "optB88-vdW": [0.38, 0.38, 10.4, 11.0, 11.3], "RPBE": [0.17, 0.17, 12.7, 12.8, 12.9], "log10_prefactor": 14.3}]}]}, "competing_reactions": {"fastest_steps_of_each_reactant_and_ligand": {"Ti(C6H6)2*": [{"step": "Ti(C6H6)2* → Ti(cyclo[CCHCHCHCHCH])(C6H6)* + H*", "rev-vdW-DF2": [-1.54, 0.54, 7.1, 7.9, 8.4], "r²SCAN+rVV10": [-1.58, 0.6, 6.5, 7.3, 7.9], "optB88-vdW": [-1.58, 0.59, 6.6, 7.4, 8.0], "RPBE": [-0.92, 1.11, 1.1, 2.9, 4.1], "bonds_at_the_saddle": "C–H 1.69 Å", "log10_prefactor": 12.6}, {"step": "Ti(C6H6)2* → Ti(C6H6)* + C6H6*", "values": "as above"}, {"step": "Ti(C6H6)2* → Ti(C6H6)2(g)", "rev-vdW-DF2": [1.41, 1.41, 2.4, 4.8, 6.5], "r²SCAN+rVV10": [1.49, 1.49, 1.6, 4.2, 6.0], "optB88-vdW": [1.49, 1.49, 1.6, 4.2, 5.9], "RPBE": [0.2, 0.2, 13.0, 13.1, 13.1], "log10_prefactor": 17.3}], "SiH4*": [{"step": "SiH4* → SiH3* + H*", "values": "as above"}, {"step": "SiH4* → SiH4(g)", "rev-vdW-DF2": [1.11, 1.11, 4.5, 6.4, 7.8], "r²SCAN+rVV10": [1.18, 1.18, 3.7, 5.8, 7.2], "optB88-vdW": [1.02, 1.02, 5.5, 7.2, 8.5], "RPBE": [0.44, 0.44, 11.6, 12.3, 12.8], "log10_prefactor": 16.2}], "C6H6*": [{"step": "C6H6* → C6H6(g)", "values": "as above"}, {"step": "C6H6* → cyclo[CCHCHCHCHCH]* + H*", "rev-vdW-DF2": [0.11, 1.37, -0.1, 2.1, 3.7], "r²SCAN+rVV10": [0.12, 1.45, -0.9, 1.5, 3.2], "optB88-vdW": [0.15, 1.47, -1.2, 1.3, 3.0], "RPBE": [0.29, 1.57, -2.2, 0.4, 2.3], "bonds_at_the_saddle": "C–H 1.67 Å", "log10_prefactor": 14.2}]}, "the_precursor_alone": {"about": "One dose and purge of the precursor on the clean face at 400 °C, in rev-vdW-DF2's simulation.", "gases_given_off_less_taken_up_per_nm2": {"H2(g)": 6.0, "Ti(C6H6)2(g)": -1.6, "C6H6(g)": 0.32, "C2H2(g)": 0.07}, "left_on_each_nm2": {"C2*": 3.3, "Si*": 3.1, "CHCHCC*": 1.9, "CCCHCHCC*": 0.35, "CCHC*": 0.11}, "one_of_its_routes": "TiSi2(s) + Ti(C6H6)2(g) → 2 TiSi(s) + 2 CCCHCHCC* + 4 H2(g)", "steps": [{"step": "Ti(C6H6)2(g) → Ti(C6H6)2*", "values": "as above"}, {"step": "Ti(C6H6)2* → Ti(cyclo[CCHCHCHCHCH])(C6H6)* + H*", "values": "as above"}, {"step": "Ti(cyclo[CCHCHCHCHCH])(C6H6)* → Ti(C6H6)* + cyclo[CCHCHCHCHCH]*", "rev-vdW-DF2": [-0.38, 0.76, 4.7, 6.1, 7.1], "r²SCAN+rVV10": [-0.36, 0.83, 4.0, 5.5, 6.6], "optB88-vdW": [-0.24, 0.8, 4.3, 5.8, 6.8], "RPBE": [-0.13, 0.69, 5.4, 6.7, 7.6], "bonds_at_the_saddle": "Ti–C 3.13 Å", "log10_prefactor": 12.8}, {"step": "Ti(C6H6)* → Ti(cyclo[CCHCHCHCHCH])* + H*", "values": "as above"}, {"step": "Ti(cyclo[CCHCHCHCHCH])* → Ti* + cyclo[CCHCHCHCHCH]*", "values": "as above"}, {"step": "cyclo[CCHCHCHCHCH]* → cyclo[CCCHCHCHCH]* + H*", "times": "2", "rev-vdW-DF2": [0.2, 0.87, 5.4, 6.8, 7.8], "r²SCAN+rVV10": [0.16, 0.9, 5.1, 6.5, 7.5], "optB88-vdW": [0.18, 0.95, 4.6, 6.1, 7.1], "RPBE": [0.31, 1.02, 3.9, 5.5, 6.7], "bonds_at_the_saddle": "C–H 1.62 Å", "log10_prefactor": 14.4}, {"step": "cyclo[CCCHCHCHCH]* → cyclo[CCCCHCHCH]* + H*", "times": "2", "rev-vdW-DF2": [0.73, 1.26, 1.4, 3.5, 5.0], "r²SCAN+rVV10": [0.75, 1.37, 0.3, 2.6, 4.2], "optB88-vdW": [0.72, 1.39, 0.0, 2.4, 4.0], "RPBE": [0.71, 1.44, -0.5, 1.9, 3.6], "bonds_at_the_saddle": "C–H 1.82 Å", "log10_prefactor": 14.6}, {"step": "cyclo[CCCCHCHCH]* → CCHCHCHCC*", "times": "2", "rev-vdW-DF2": [-0.16, 1.16, 1.1, 3.2, 4.6], "r²SCAN+rVV10": [-0.22, 1.26, 0.1, 2.3, 3.9], "optB88-vdW": [-0.13, 1.26, 0.1, 2.3, 3.9], "RPBE": [0.07, 1.43, -1.7, 0.8, 2.6], "bonds_at_the_saddle": "C–C 1.99 Å", "log10_prefactor": 13.4}, {"step": "CCHCHCHCC* → CCCHCHCC* + H*", "times": "2", "rev-vdW-DF2": [0.3, 1.45, -0.4, 2.0, 3.7], "r²SCAN+rVV10": [0.43, 1.57, -1.7, 0.9, 2.8], "optB88-vdW": [0.43, 1.52, -1.1, 1.4, 3.2], "RPBE": [0.36, 1.58, -1.7, 0.9, 2.7], "bonds_at_the_saddle": "C–H 1.55 Å", "log10_prefactor": 14.8}, {"step": "2 H* → H2*", "times": "4", "values": "as above"}, {"step": "H2* → H2(g)", "times": "4", "values": "as above"}, {"step": "Ti* → Ti(s)", "values": "as above"}, {"step": "TiSi2(s) → TiSi(s) + Si*", "times": "2", "reaction_energy_eV": {"rev-vdW-DF2": -0.51, "r²SCAN+rVV10": -0.6, "optB88-vdW": -0.61, "RPBE": -0.53}}, {"step": "1/2 Ti(s) + Si* → 1/2 TiSi2(s)", "times": "2", "values": "as above"}]}, "by_thermodynamics": {"about": "Each reactant's most favourable overall reaction by itself or with the film, whatever its rate, among the calculated solids and this network's gases, by rev-vdW-DF2's free energy at 300 °C.", "Ti(C6H6)2": {"reaction": "11/3 TiSi2(s) + Ti(C6H6)2(g) → 22/3 SiC(s) + 14/3 TiC(s) + 6 H2(g)", "electronic energy, and free energy at 200, 300 and 400 °C with each gas at 1 bar, in eV": {"rev-vdW-DF2": [-7.34, -10.82, -11.26, -11.71], "r²SCAN+rVV10": [-8.46, -11.94, -12.38, -12.83], "optB88-vdW": [-8.57, -12.06, -12.5, -12.94], "RPBE": [-3.39, -6.87, -7.31, -7.76]}, "agreement": "The functionals agree on the sign at 300 °C, where they differ by up to 5.19 eV, or 48% of its mean size."}, "SiH4": {"reaction": "SiH4(g) → Si(s) + 2 H2(g)", "electronic energy, and free energy at 200, 300 and 400 °C with each gas at 1 bar, in eV": {"rev-vdW-DF2": [-0.24, -0.74, -0.84, -0.94], "r²SCAN+rVV10": [-0.18, -0.69, -0.78, -0.88], "optB88-vdW": [-0.2, -0.7, -0.8, -0.9], "RPBE": [0.0, -0.51, -0.6, -0.7]}, "agreement": "The functionals agree on the sign at 300 °C, where they differ by up to 0.24 eV, or 32% of its mean size."}}, "decomposition_in_the_gas": {"method": "Single points in Gaussian bases in our DFT code, on PBE0-D3(BJ) structures, for the single steps that a search with the learned potential OrbMol-v2 found likeliest. Saddles have transition-state theory's rates, and bonds that break without one a ceiling, from rejoining at every collision. The rates are for 10 Pa of the vapour in 100 Pa of N2, and are forward ones alone, so less is lost where the products rejoin. Surfaces, chains and routes of several steps aren't counted, and can be far faster. Against 5 measured rates of silanes' and aluminium alkyls' eliminations at high pressure, the rates were off by a mean factor of 18.1 in ωB97M-V, 19.8 in PBE0-D3(BJ) and 86.0 in r²SCAN-D4. As free-energy barriers, in ωB97M-V, 8 differences between them of over 0.2 eV (0.68 on average) were 29% off, and 100% had the right sign. So ωB97M-V missed our pass mark (tenfold, with differences under 50% off and 85% right in sign). No transition metal's rate was checked, nor the slowing at low pressure. These rates aren't in the simulation.", "Ti(C6H6)2": {"fastest_at_400_°C": "Ti(C6H6)2 → Ti(C6H6) + C6H6", "doubts": ["Some of these results are doubtful; see the notes after them."], "log10 of a ceiling on the calculated channels' forward rate per second at 200, 300 and 400 °C": {"ωB97M-V": [-10.7, -5.3, -1.5], "PBE0-D3(BJ)": [-13.1, -7.3, -3.2], "r²SCAN-D4": [-14.2, -8.2, -4.0], "ωB97M(2)": [-18.5, -11.7, -7.0], "CCSD(T)": [-18.9, -12.1, -7.3]}, "notes_on_the_results": {"doubts": ["The fastest channel, Ti(C6H6)2 → Ti(C6H6) + C6H6, needs a change of spin, so its real rate may be lower by many powers of ten.", "ωB97M-V's energy of Ti(C6H6)2 → Ti(C6H6) + C6H6 is 75 kJ/mol below CCSD(T)'s 360 (both electronic), so the main value is unsure.", "The energy of Ti(C6H6)2 → Ti(C6H6) + C6H6 by ωB97M(2) lies 39 kJ/mol outside the other functionals' 286 to 318 (all electronic). Either side may be wrong."]}}, "SiH4": {"fastest_at_400_°C": "SiH4 → SiH2 + H2", "doubts": ["This molecule is one of the check's. At 837 °C and high pressure, ωB97M-V's rate for single molecules is 7.4 times too slow."], "log10 of the calculated channels' forward rate per second at 200, 300 and 400 °C": {"ωB97M-V": [-13.9, -9.4, -6.3], "PBE0-D3(BJ)": [-14.8, -10.2, -6.9], "r²SCAN-D4": [-15.2, -10.5, -7.2], "ωB97M(2)": [-14.9, -10.2, -7.0], "CCSD(T)": [-14.4, -9.8, -6.7]}}}}, "simulated_growth": {"about": "Simulated every 25 °C. Growth is the metal's atoms a nm² in the last cycle, and counts from 0.15. It's unlimited, as in chemical vapour deposition, if it's over 30 or if a dose of the precursor by itself still deposits over a quarter as much after 200 to 1,900 s of it, on the shared steps, which lack any traps or routes that this cycle's add. That deposit may then still be changing, by tenfold or more. What one reactant deposits otherwise is named at about that share, and etching is a net loss of the metal. Such rates assume an endless supply of gas. Self-limited growth needn't be saturated, since the cycle may clear the residues that stop a reactant by itself. A window is where growth is self-limited, the metal's share of the deposit is within 9 at.% of the film's, the precursor doesn't go on depositing with its residues, and no foreign solid is named. One is named only if it's favoured at the end of every dose (in unlimited growth, of the precursor's), among the elements and the incomplete set of compounds, nearly all binary, that were calculated. The face also has to hold over one atom a nm² of each of its foreign elements, even if only in whole ligands, so a solid may be favoured within a window too. Of several, the one that gains most for each of its atoms is named, though another may be more stable. All four functionals put every checked deposition from a halide, a carbonyl or RuO4 too far uphill, by about half of its enthalpy's mean size, so a lack of growth, or etching, may be false even where they agree.", "doubt": "The precursor's carbon has no sink in the model's main runs, so any that stays shuts the face, and limits the growth by assumption. A lack of deposition by the precursor alone, or a window's upper end, is therefore no sign that it's stable. In the other limit, if its carbon can also become graphite with no barrier, which may be too easy, the precursor alone first goes on depositing at 325 °C in rev-vdW-DF2. Only bare C atoms and chains become graphite, so any other fragments can jam the face, and delay that by over 100 K. Near or below the simulated amounts of Si*, DFT's layers rebuild the face or react, so their saturation is unsure, and a real face may go on reacting.", "rev-vdW-DF2": {"outcomes": {"50 °C": "no growth of TiSi2", "75 to 650 °C": "no growth of TiSi2, with solid SiC favoured"}, "°C": [100, 150, 200, 250, 300, 350, 400], "Ti in a cycle": [0, 0, 0, 0, 0, 0, 0], "Si in a cycle": [0, 0, 0, 0.0051, 0, 0, 0], "Ti from the precursor alone, with no sink for its carbon": [0, 0, 0, 0.01, 0, 0, 0], "Ti from the precursor alone, if its residues can form solids, and its carbon graphite, with no barrier": [0, 0, 0, 0.011, 0.0072, 1.5, 2.9], "still_changing_in_the_last_cycle": "250 °C", "C left in broken ligands by its first dose": [12, 16, 17, 17, 17, 17, 17], "at_400_°C_where_the_cycles_give_no_growth": {"left_on_each_nm2": {"Si*": 16, "C2*": 8.1}, "most_limiting_step": "None was found within a few cycles, but making SiH4* → SiH3* + H* ten times faster both ways helps later. Over the last 20 of 200 more cycles the mean growth is 2.1e-06 with that haste, and 1.4e-06 without. No other step was followed so long."}}, "r²SCAN+rVV10": {"outcomes": {"50 °C": "no growth of TiSi2", "75 to 650 °C": "no growth of TiSi2, with solid SiC favoured"}, "°C": [100, 150, 200, 250, 300, 350, 400], "Ti in a cycle": [0, 0, 0, 0, 0, 0, 0], "Si in a cycle": [0, 0, 0, 0.0085, 0, 0, 0], "Ti from the precursor alone, with no sink for its carbon": [0, 0, 0, 0, 0.018, 0, 0], "Ti from the precursor alone, if its residues can form solids, and its carbon graphite, with no barrier": [0, 0, 0, 0, 0.029, 0.26, 2.5], "still_changing_in_the_last_cycle": "275 °C", "C left in broken ligands by its first dose": [12, 17, 17, 17, 17, 17, 17], "at_400_°C_where_the_cycles_give_no_growth": {"left_on_each_nm2": {"Si*": 16, "C2*": 8.1}, "most_limiting_step": "The face is still slowly filling with C, of which the doses remove less than they bring."}}, "optB88-vdW": {"outcomes": {"50 °C": "no growth of TiSi2", "75 to 650 °C": "no growth of TiSi2, with solid SiC favoured"}, "°C": [100, 150, 200, 250, 300, 350, 400], "Ti in a cycle": [0, 0, 0.0061, 0, 0, 0, 0], "Si in a cycle": [0, 0, 0.012, 0, 0, 0, 0], "Ti from the precursor alone, with no sink for its carbon": [0, 0, 0, 0.0064, 0, 0, 0], "Ti from the precursor alone, if its residues can form solids, and its carbon graphite, with no barrier": [0, 0, 0, 0.012, 0, 1.4, 3.1], "C left in broken ligands by its first dose": [10, 12, 15, 17, 16, 16, 16], "at_400_°C_where_the_cycles_give_no_growth": {"left_on_each_nm2": {"Si*": 16, "C2*": 8.1, "CCHC*": 0.06}, "most_limiting_step": "None was found within a few cycles, but making SiH4* → SiH3* + H* ten times faster both ways helps later. Over the last 20 of 200 more cycles the mean growth is 5.8e-06 with that haste, and 3.7e-06 without. No other step was followed so long."}}, "RPBE": {"outcomes": {"50 to 650 °C": "no growth of TiSi2"}, "°C": [100, 150, 200, 250, 300, 350, 400], "Ti in a cycle": [0, 0, 0, 0, 0, 0, 0], "Si in a cycle": [0, 0, 0, 0, 0, 0, 0], "Ti from the precursor alone, with no sink for its carbon": [0, 0, 0, 0, 0, 0, 0], "Ti from the precursor alone, if its residues can form solids, and its carbon graphite, with no barrier": [0, 0, 0, 0, 0, 0, 0], "C left in broken ligands by its first dose": [0, 0, 0, 0, 0, 0, 0], "at_400_°C_where_the_cycles_give_no_growth": {"left_on_each_nm2": {"Si*": 14}, "most_limiting_step": "Ti(C6H6)2* → Ti(cyclo[CCHCHCHCHCH])(C6H6)* + H*, in the dose and purge of Ti(C6H6)2. Its barrier on the bare face is 1.11 eV. Made ten times faster both ways, it raises the growth a few cycles later from 7.8e-07 to 5.3e-06, the most of 18 tried that pile up no residue. Over the last 20 of 200 more cycles the mean growth is 5.2e-06 with that haste, and 7.8e-07 without."}}, "rev-vdW-DF2, if every adsorbate crowds every other": {"50 to 175 °C": "no growth of TiSi2", "200 to 250 °C": "no growth of TiSi2, with solid SiC favoured", "275 to 650 °C": "no growth of TiSi2"}}, "one_simulated_cycle": {"about": "Cycle 100 of rev-vdW-DF2's simulation at 400 °C, on each nm². Only the largest amounts are given.", "doses": [{"dose": "Ti(C6H6)2", "gases_given_off_less_taken_up": {}, "left_after_its_purge": {"Si*": 16, "C2*": 8.1}, "change_in_solids": {}}, {"dose": "SiH4", "gases_given_off_less_taken_up": {}, "left_after_its_purge": {"Si*": 16, "C2*": 8.1}, "change_in_solids": {}}]}, "simulated_window_up_to_400_°C": {"rev-vdW-DF2": "none", "r²SCAN+rVV10": "none", "optB88-vdW": "none", "RPBE": "none", "agreement": "No functional has one.", "rev-vdW-DF2, if every adsorbate crowds every other": "none"}}